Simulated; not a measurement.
{"formula": "Sc2PtSi", "space_group": "P2_1/m", "property": "plasma frequency and Fermi velocity", "method": {"name": "r²SCAN", "program": "The DFT code and BoltzTraP2 26.3.1", "known_error": "In our tests on 28 metals, its plasma frequencies missed the measured ones by 13% in the median and were mostly too high, most of all in the magnets Fe and FeSn, at 1.7 and 2.6 times the measured."}, "notes": ["BoltzTraP2 interpolated the bands from 7756 irreducible k-points. The sums over the Fermi surface are at 300 K, without spin–orbit coupling. The plasma frequency is Drude's, unscreened. All electrons are taken to have one mean free path λ, which isn't calculated. Correlations that make electrons heavier are left out."], "values": {"plasma_frequency_eV": 2.13, "rms_fermi_velocity_1e5_m_per_s": 4.4, "resistivity_times_mean_free_path_1e-16_ohm_m2": 52.8, "lowest_plasma_frequency_eV": 0.82, "highest_plasma_frequency_eV": 3.27, "resistivity_times_mean_free_path_along_best_axis_1e-16_ohm_m2": 25.3, "resistivity_times_mean_free_path_along_worst_axis_1e-16_ohm_m2": 233}, "structure": {"cell": {"a": 5.409, "b": 4.125, "c": 7.179, "beta": 110.38}, "sites": [["Sc", "2e", 0.2053, 0.25, 0.4386], ["Sc", "2e", 0.2214, 0.25, 0.9143], ["Pt", "2e", 0.6377, 0.25, 0.288], ["Si", "2e", 0.6719, 0.25, 0.7897]], "relaxed_in": "r²SCAN", "starting_structure": "a calculated one from the Alexandria database"}, "ground_state": {"method": "r²SCAN", "program": "dft", "energy_above_hull_meV_per_atom": 5, "magnetic_order": "none"}, "notes_on_the_results": {"notes": ["The plasma frequency is 3.27 eV along c, 1.50 along b and 0.82 normal to the bc plane, with a root mean square of 2.13. On their own k-mesh, these sums have 0.17 states per eV and atom at the Fermi level.", "The resistivity times λ is 25.3 × 10⁻¹⁶ Ω m² along c, 76.9 along b and 233 normal to the bc plane, with a harmonic mean of 52.8."]}, "run_times": {"this_property": ["r²SCAN single point with band energies, 14 runs (8 atoms, 300 k-points): from 5 s (bands at 144 k-points) to 47 s (bands at 1,551 k-points) on 16 vCPUs, summing to 3.7 min.", "BoltzTraP2, band interpolation and Boltzmann transport, 4 runs (8 atoms, 7 bands): from 3 s (144 irreducible k-points) to 44 s (2,714 irreducible k-points) on 4 vCPUs (Intel Xeon), summing to 57 s.", "BoltzTraP2, band interpolation and Boltzmann transport (8 atoms, 7 bands, 7,756 irreducible k-points): 2.5 min on 32 vCPUs (Intel Xeon).", "Together these used 2.4 vCPU-hours."]}}